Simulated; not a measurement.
{"material": "amorphous Ga₀.₇Al₀.₃O₀.₉₁N₀.₃₉ on 4H-SiC", "family": "amorphous insulators on GaN and silicon carbide", "design": {"channel": "4H-SiC", "host": "Ga", "guest": "Al", "share": 0.3, "nitrogen": 0.3}, "what": "one cell of amorphous Ga₀.₇Al₀.₃O₀.₉₁N₀.₃₉", "formula": "Al17Ga39N22O51", "method": "Quenched from the melt with the learned potential PET-MAD, which also gave the vibrations, and relaxed with its cell in r²SCAN (our DFT code). The gap with vibrations is from one snapshot, so its difference from the gap at rest is noisy. A gap is at Γ. It passes over one filled level for every 20 anions, and up to as many empty ones that are spread over fewer than ten atoms. The optical permittivity is from r²SCAN in VASP.", "check_against_measurements": {"summary": "Barriers for holes were compared with 18 photoemission values from three groups, mostly of simple oxides on GaN. A change of insulator within one group's values was 0.63 eV off, against 1.03 eV for predicting no change, but among the metal oxides alone it was hardly better than predicting no change. Barriers for electrons failed the same check (1.6 eV off, no better than no change), and oxynitrides, the interface's own dipole and the other properties are unchecked.", "properties": {"barrier for holes": {"bar": "missed, with an error in a change of 0.63 eV, where 0.5 was allowed and predicting no change gives 1.03", "least_change_taken_as_resolved": "0.65 eV"}}, "failed": {"barrier for electrons": "an error in a change of 1.63 eV, against a bar of 0.50 and 1.60 for predicting no change"}}, "known_limit": "Against 12 measured cases on GaN and SiC, ten of this method's conduction edges were within about 0.8 eV, as often high as low. MgO's was about 3 eV too low, and that of an oxide of Al and Ti 1.5 eV too high. So a change in the barrier for electrons between insulators was no better than predicting none.", "caveats": ["By our own rule, a cell is partly crystallised if its cations' strongest Bragg peak is over half a perfect crystal's. Glassy ones have 0.15 to 0.4 of it, and some lie between.", "The hybrid's gaps of these glasses can miss those of real films by about 2 eV either way. Silica's is 9.9 eV against a measured 8.9 (Afanas'ev and Stesmans, 2000), and MgO's barriers on GaN are 2.3 eV for holes and 0.1 for electrons, against a measured 1.2 and 2.8 (Supardan and colleagues, 2019)."], "quench_ps": 14.4, "partly_crystallised": false, "density_g_cm3": 4.472, "optical_permittivity_zz": 3.749, "gap_ev": {"r2scan": 2.317, "hse06": 3.246, "dielectric_dependent_pbe0": 4.125, "dielectric_dependent_pbe0_with_vibrations": 3.99}, "cations": {"Al": {"anions_around": 4.176, "median_bond_angstrom": 1.785}, "Ga": {"anions_around": 4.179, "median_bond_angstrom": 1.907}}, "largest_force_left_ev_angstrom": 0.023, "structure_from_learned_potential": {"lattice_angstrom": [[11.7, 0.0, 0.0], [0.0, 11.7, 0.0], [0.0, 0.0, 11.7]], "sites_fractional": [["N", 0.3948, 0.8283, 0.9607], ["Ga", 0.5216, 0.6211, 0.5247], ["Ga", 0.8538, 0.129, 0.0713], ["O", 0.0869, 0.4975, 0.3959], ["O", 0.3624, 0.3504, 0.0657], ["Al", 0.7183, 0.0423, 0.3979], ["Ga", 0.2079, 0.1643, 0.8676], ["Al", 0.931, 0.0819, 0.8516], ["N", 0.0034, 0.0789, 0.508], ["O", 0.2447, 0.4964, 0.6192], ["O", 0.8678, 0.5198, 0.5994], ["Al", 0.9769, 0.8758, 0.0331], ["O", 0.9184, 0.0024, 0.9806], ["O", 0.7658, 0.1838, 0.4175], ["O", 0.4927, 0.2453, 0.913], ["N", 0.5913, 0.0415, 0.2999], ["N", 0.9621, 0.1604, 0.1888], ["Ga", 0.3793, 0.411, 0.6338], ["Ga", 0.9636, 0.7038, 0.4818], ["N", 0.2624, 0.7813, 0.7305], ["Al", 0.9764, 0.5036, 0.0641], ["N", 0.2601, 0.3001, 0.4671], ["N", 0.8836, 0.7961, 0.1351], ["O", 0.0613, 0.5901, 0.1587], ["O", 0.7468, 0.4207, 0.3448], ["Ga", 0.1092, 0.0878, 0.1565], ["Ga", 0.7331, 0.753, 0.1037], ["O", 0.0115, 0.7919, 0.9158], ["O", 0.2396, 0.9002, 0.4367], ["Ga", 0.2362, 0.656, 0.6129], ["O", 0.5173, 0.679, 0.7951], ["O", 0.7015, 0.7977, 0.3645], ["O", 0.437, 0.1136, 0.477], ["Ga", 0.1943, 0.3305, 0.0461], ["O", 0.0351, 0.6454, 0.7598], ["N", 0.2117, 0.1542, 0.0442], ["Ga", 0.1523, 0.0358, 0.4519], ["N", 0.1141, 0.7079, 0.532], ["O", 0.4082, 0.9273, 0.6079], ["Al", 0.5404, 0.5365, 0.8352], ["Ga", 0.7177, 0.8151, 0.5259], ["O", 0.8837, 0.5667, 0.9619], ["Ga", 0.7566, 0.5987, 0.6698], ["Ga", 0.6539, 0.251, 0.9645], ["O", 0.6861, 0.5254, 0.8015], ["O", 0.9663, 0.3096, 0.3649], ["N", 0.0164, 0.7957, 0.34], ["Ga", 0.451, 0.4864, 0.1227], ["Ga", 0.9543, 0.9511, 0.6148], ["Ga", 0.9379, 0.9024, 0.2565], ["O", 0.9114, 0.4076, 0.8105], ["Al", 0.2621, 0.9554, 0.685], ["Ga", 0.9557, 0.6818, 0.239], ["Al", 0.9883, 0.3012, 0.8872], ["O", 0.7245, 0.3916, 0.0214], ["Al", 0.494, 0.159, 0.3445], ["O", 0.3819, 0.2536, 0.6697], ["O", 0.4686, 0.4699, 0.523], ["Ga", 0.387, 0.761, 0.8207], ["O", 0.5535, 0.291, 0.3835], ["O", 0.4457, 0.6502, 0.1366], ["N", 0.674, 0.97, 0.5354], ["N", 0.6079, 0.8603, 0.1416], ["Ga", 0.509, 0.7676, 0.0512], ["O", 0.4529, 0.0587, 0.0637], ["Ga", 0.1033, 0.783, 0.7722], ["O", 0.2504, 0.6682, 0.2991], ["Al", 0.4004, 0.3705, 0.9093], ["Al", 0.6578, 0.7556, 0.8234], ["N", 0.5984, 0.1258, 0.6984], ["Ga", 0.723, 0.4477, 0.1735], ["Al", 0.9149, 0.3946, 0.6599], ["O", 0.6266, 0.8946, 0.7912], ["O", 0.3803, 0.1976, 0.2542], ["Ga", 0.1835, 0.5185, 0.2666], ["O", 0.7024, 0.3084, 0.8259], ["N", 0.1666, 0.3596, 0.211], ["O", 0.8799, 0.2053, 0.9313], ["O", 0.0987, 0.9254, 0.6965], ["N", 0.6953, 0.1328, 0.0604], ["O", 0.8587, 0.2508, 0.6539], ["N", 0.0442, 0.3731, 0.0128], ["O", 0.0479, 0.3442, 0.6095], ["O", 0.5683, 0.4165, 0.1976], ["O", 0.8951, 0.4397, 0.1828], ["Ga", 0.9216, 0.1551, 0.3691], ["Ga", 0.7085, 0.6334, 0.3402], ["N", 0.8721, 0.6161, 0.3715], ["Ga", 0.0066, 0.3164, 0.1954], ["Ga", 0.2406, 0.2614, 0.3162], ["Ga", 0.5303, 0.0304, 0.5792], ["O", 0.0627, 0.9373, 0.1452], ["O", 0.8779, 0.8196, 0.5568], ["O", 0.4388, 0.4449, 0.7744], ["Ga", 0.1531, 0.4113, 0.5124], ["Ga", 0.4621, 0.1628, 0.7782], ["O", 0.848, 0.0055, 0.3279], ["O", 0.4847, 0.4917, 0.9667], ["O", 0.1683, 0.1108, 0.3102], ["O", 0.2596, 0.317, 0.881], ["O", 0.7229, 0.611, 0.1803], ["Ga", 0.4998, 0.4404, 0.3549], ["O", 0.3764, 0.7001, 0.5338], ["Ga", 0.4119, 0.6603, 0.2933], ["Ga", 0.9099, 0.4588, 0.3641], ["Al", 0.3729, 0.8446, 0.4853], ["Ga", 0.3657, 0.1865, 0.0983], ["O", 0.6474, 0.7185, 0.9715], ["N", 0.3274, 0.0561, 0.8135], ["Ga", 0.7104, 0.9984, 0.7137], ["N", 0.0583, 0.1752, 0.8023], ["Al", 0.3245, 0.1882, 0.5486], ["O", 0.441, 0.8197, 0.3523], ["Al", 0.6929, 0.3147, 0.4391], ["Al", 0.7055, 0.2538, 0.6857], ["Ga", 0.577, 0.8752, 0.2995], ["Al", 0.7803, 0.4395, 0.8867], ["N", 0.65, 0.6873, 0.5945], ["N", 0.5506, 0.5996, 0.3657], ["O", 0.6751, 0.3503, 0.5799], ["O", 0.3641, 0.4871, 0.2695], ["O", 0.2329, 0.0759, 0.5881], ["Al", 0.928, 0.6711, 0.8592], ["N", 0.8654, 0.015, 0.7305], ["Ga", 0.6038, 0.0274, 0.1299], ["O", 0.8008, 0.7117, 0.7857], ["Ga", 0.1626, 0.765, 0.3902], ["Ga", 0.0099, 0.1865, 0.6389], ["Ga", 0.3843, 0.9804, 0.9448]]}, "structure_after_r2scan": {"lattice_angstrom": [[11.555, -0.017, -0.027], [-0.017, 11.765, -0.01], [-0.027, -0.01, 11.751]], "sites_fractional": [["N", 0.3927, 0.8293, 0.9593], ["Ga", 0.5215, 0.6196, 0.5239], ["Ga", 0.8553, 0.129, 0.0705], ["O", 0.0875, 0.4964, 0.3962], ["O", 0.3635, 0.3498, 0.0655], ["Al", 0.7194, 0.042, 0.3987], ["Ga", 0.2082, 0.1645, 0.8683], ["Al", 0.9311, 0.0815, 0.8515], ["N", 0.0033, 0.0793, 0.5081], ["O", 0.2449, 0.4965, 0.6199], ["O", 0.8658, 0.5179, 0.5995], ["Al", 0.9787, 0.876, 0.033], ["O", 0.9199, 0.0022, 0.9802], ["O", 0.7667, 0.1826, 0.4198], ["O", 0.492, 0.244, 0.9128], ["N", 0.591, 0.0411, 0.3], ["N", 0.9628, 0.1606, 0.1888], ["Ga", 0.3808, 0.4104, 0.634], ["Ga", 0.9626, 0.707, 0.4796], ["N", 0.2624, 0.7823, 0.7285], ["Al", 0.977, 0.5026, 0.0648], ["N", 0.2603, 0.3008, 0.4664], ["N", 0.8845, 0.7968, 0.1348], ["O", 0.0625, 0.5885, 0.1601], ["O", 0.7478, 0.4188, 0.3465], ["Ga", 0.1108, 0.0885, 0.1576], ["Ga", 0.7321, 0.7532, 0.1044], ["O", 0.0144, 0.7923, 0.9162], ["O", 0.24, 0.9003, 0.4373], ["Ga", 0.2359, 0.6555, 0.613], ["O", 0.5171, 0.6787, 0.7954], ["O", 0.7022, 0.7978, 0.3642], ["O", 0.4368, 0.1156, 0.476], ["Ga", 0.1934, 0.3292, 0.0474], ["O", 0.0345, 0.6455, 0.76], ["N", 0.2114, 0.1555, 0.0441], ["Ga", 0.153, 0.0351, 0.4526], ["N", 0.1137, 0.7083, 0.5317], ["O", 0.4079, 0.9278, 0.6076], ["Al", 0.5395, 0.5372, 0.8359], ["Ga", 0.7164, 0.8148, 0.5252], ["O", 0.8847, 0.5662, 0.9624], ["Ga", 0.7575, 0.6005, 0.6711], ["Ga", 0.6553, 0.2502, 0.9642], ["O", 0.6863, 0.5251, 0.8013], ["O", 0.9665, 0.3095, 0.3645], ["N", 0.0163, 0.7962, 0.3398], ["Ga", 0.4508, 0.4873, 0.1222], ["Ga", 0.9538, 0.9528, 0.6143], ["Ga", 0.9397, 0.9032, 0.2556], ["O", 0.911, 0.4069, 0.8101], ["Al", 0.2621, 0.9565, 0.6846], ["Ga", 0.9562, 0.6819, 0.2384], ["Al", 0.9885, 0.3009, 0.8862], ["O", 0.7255, 0.3911, 0.0211], ["Al", 0.4939, 0.159, 0.3438], ["O", 0.3815, 0.2538, 0.6699], ["O", 0.4683, 0.4694, 0.5218], ["Ga", 0.3876, 0.7636, 0.8191], ["O", 0.5536, 0.2909, 0.3813], ["O", 0.4454, 0.6508, 0.1369], ["N", 0.6732, 0.9694, 0.535], ["N", 0.607, 0.8612, 0.1422], ["Ga", 0.5063, 0.7689, 0.0519], ["O", 0.4526, 0.0582, 0.0633], ["Ga", 0.1024, 0.7835, 0.7693], ["O", 0.2507, 0.6671, 0.3012], ["Al", 0.4006, 0.3698, 0.9095], ["Al", 0.6573, 0.7564, 0.8252], ["N", 0.5974, 0.1245, 0.6983], ["Ga", 0.7239, 0.4487, 0.1733], ["Al", 0.9137, 0.3939, 0.6602], ["O", 0.6252, 0.8939, 0.7911], ["O", 0.3799, 0.1972, 0.2526], ["Ga", 0.1848, 0.5166, 0.2676], ["O", 0.7005, 0.3085, 0.8256], ["N", 0.166, 0.3587, 0.2114], ["O", 0.8797, 0.2044, 0.9308], ["O", 0.0987, 0.9265, 0.6959], ["N", 0.6952, 0.1336, 0.0618], ["O", 0.8574, 0.2505, 0.6547], ["N", 0.0431, 0.3728, 0.0123], ["O", 0.0473, 0.3436, 0.6085], ["O", 0.5688, 0.4173, 0.1974], ["O", 0.8951, 0.4398, 0.1833], ["Ga", 0.9237, 0.1547, 0.3693], ["Ga", 0.7088, 0.6349, 0.3392], ["N", 0.8728, 0.6164, 0.3705], ["Ga", 0.0049, 0.316, 0.1975], ["Ga", 0.2404, 0.2614, 0.3162], ["Ga", 0.5291, 0.0319, 0.5779], ["O", 0.0643, 0.9386, 0.1455], ["O", 0.8778, 0.8213, 0.5569], ["O", 0.4385, 0.4443, 0.7751], ["Ga", 0.1533, 0.4113, 0.5127], ["Ga", 0.4609, 0.1627, 0.7779], ["O", 0.8489, 0.0058, 0.3268], ["O", 0.4835, 0.4926, 0.9667], ["O", 0.168, 0.1103, 0.3118], ["O", 0.2588, 0.3163, 0.8809], ["O", 0.7225, 0.6118, 0.1798], ["Ga", 0.5009, 0.4402, 0.3541], ["O", 0.3767, 0.6996, 0.5342], ["Ga", 0.413, 0.6605, 0.2932], ["Ga", 0.9104, 0.4596, 0.366], ["Al", 0.3737, 0.8431, 0.4869], ["Ga", 0.3672, 0.187, 0.0974], ["O", 0.6458, 0.7205, 0.9722], ["N", 0.3273, 0.0558, 0.8134], ["Ga", 0.709, 0.9965, 0.7116], ["N", 0.0578, 0.1758, 0.8016], ["Al", 0.3244, 0.1897, 0.5483], ["O", 0.4424, 0.8186, 0.355], ["Al", 0.6936, 0.3135, 0.4398], ["Al", 0.7032, 0.2528, 0.6861], ["Ga", 0.5772, 0.8761, 0.2993], ["Al", 0.7796, 0.439, 0.8865], ["N", 0.6503, 0.6872, 0.5936], ["N", 0.5509, 0.5986, 0.3658], ["O", 0.6719, 0.3472, 0.5798], ["O", 0.3636, 0.4864, 0.2682], ["O", 0.2334, 0.0769, 0.5882], ["Al", 0.9295, 0.671, 0.8617], ["N", 0.8652, 0.0155, 0.7301], ["Ga", 0.6039, 0.0275, 0.131], ["O", 0.801, 0.712, 0.7878], ["Ga", 0.1637, 0.7645, 0.3908], ["Ga", 0.0092, 0.1864, 0.6385], ["Ga", 0.3847, 0.9806, 0.9438]]}, "run_times": ["r²SCAN and HSE06 on the channel's crystal in our DFT code (8 atoms): 8 s on 16 vCPUs (Intel Xeon).", "melt, quench and vibrations of the glass with PET-MAD, 6 runs (129 atoms): 3,050 to 4,004 s each on 4 vCPUs (AMD EPYC).", "r²SCAN relaxation of the glass in our DFT code, 6 runs (129 atoms): 147 to 541 s each on 16 vCPUs (AMD EPYC, Intel Xeon).", "levels of the glass in our DFT code, once with HSE06 and twice with dielectric-dependent PBE0, 6 runs (129 atoms): 323 to 1,130 s each on 16 vCPUs (AMD EPYC, Intel Xeon).", "melt and quench of the insulator on the channel with PET-MAD, 10 runs (303 atoms): 1,289 to 2,778 s each on 16 vCPUs (AMD EPYC).", "r²SCAN relaxation of the stack in our DFT code, 10 runs (399 atoms): 209 to 586 s each on 16 vCPUs (Intel Xeon)."]}